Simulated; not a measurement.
{"title": "The residual resistivity of CuAl2 (θ phase) with Ir on sites of Cu, 11.9 for each 100 of all its sites, which is 36% of its Cu sites", "composition, at.%": {"Cu": 21.4, "Al": 66.7, "Ir": 11.9}, "the perfect crystal": "CuAl2 (θ phase), I4/mcm (140)", "series": ["The residual resistivity of CuAl2 (θ phase) with Ir on sites of Cu", "The residual resistivity of CuAl2 (θ phase) with defects, about 12 for each 100 of all the crystal's sites", "The residual resistivity of aluminides with Ir on sites of the other element, about 12 for each 100 of all the crystal's sites"], "method": "The Kubo–Greenwood formula, summed by our own script on the levels and velocities of plane-wave PAW DFT in VASP 6.6.1, in r²SCAN, PBEsol and LDA, all on structures that PBEsol relaxed at 400 eV on 2×2×2 k-points. Each method has one self-consistent run on each cell, on 8 other inequivalent k-points, at 400 eV, with a Gaussian smearing of 0.1 eV and the PBE PAW datasets Al, Cu and Ir. The runs have no spin, and no moments were tried. A periodic cell conducts perfectly by itself, so each one's conductivity, as a mean over directions, was summed with an added scattering rate η of 0.1 to 0.5 eV (a Lorentzian's half width), and fitted to 1/(ρ + aη) + cη. The result is the cells' mean ρ, and the extrapolation is our own. The atoms are at rest, so it leaves out phonons, as well as grain boundaries, surfaces, spin–orbit coupling and localisation beyond the cell.", "structures found by": "Three supercells of different shapes each had 70 Cu and 140 Al sites. In each, 25 random Cu atoms were replaced by Ir. Each cell was shaken and relaxed on the learned potential PET-MAD, and PBEsol then relaxed its atoms and its cell. The disorder is frozen in, and wasn't annealed. We didn't calculate whether the crystal would hold so much, or would hold it in this form, so a real film may instead have other defects, clusters or a second phase.", "our tests": "We compared about 680 of our results with about 3 defects for each 100 sites, in PBEsol, with the dilute limit by another method and program, which they needn't match exactly. In hosts with ample carriers, about 530 defects with no spin gave a median of 0.99 times that limit, with four fifths between 0.78 and 1.22 times, and all between 0.3 and 2.5. Another 70 weak scatterers, whose limit is under 5 µΩ·cm, gave 0.8 to 2.3 times, and 34 that were run with spin 0.2 to 1.9. In semimetals and other hosts with few carriers, 46 gave 0.1 to 3.3 times. That leaves out the cases that we call unresolved and ten whose guests lay in another place, and no larger amount was compared. The functionals share these errors, so their spread is no bound on them.", "lab check": "This method narrowly passed its lab check on crystals. r²SCAN (or PBEsol, for three with moments) was off by a factor of 1.32 on average, where our limit for passing is 1.35, against the measured residual resistivities of 21 crystals with 2 to 26% of vacancies or solutes. It gave 0.6 to 1.3 times the measured value, but 3.5 times for one nitride whose perfect crystal is unstable. It put in the right order all ten pairs that differ only in amount, and whose measured values differ by over 20%. None had interstitials or exchanged atoms, and none was of NiAl, TiN, Ru, Mo, Rh or Ir.", "results": {"r²SCAN": {"the residual resistivity, in µΩ·cm": 32.5, "the same from each cell alone, µΩ·cm": [34.3, 28.9, 34.5], "the same from η of 0.2 to 0.6 eV, µΩ·cm": 34.4, "the same for the perfect crystal, which should give zero, µΩ·cm": 0.8, "states at the Fermi level, per eV and atom": 0.37, "the perfect crystal's states there": 0.29}, "PBEsol": {"the residual resistivity, in µΩ·cm": 31.4, "the same from each cell alone, µΩ·cm": [31.7, 28.0, 34.5], "the same from η of 0.2 to 0.6 eV, µΩ·cm": 33.2, "the same for the perfect crystal, which should give zero, µΩ·cm": 0.7, "states at the Fermi level, per eV and atom": 0.39, "the perfect crystal's states there": 0.31}, "LDA": {"the residual resistivity, in µΩ·cm": 30.9, "the same from each cell alone, µΩ·cm": [30.9, 27.5, 34.4], "the same from η of 0.2 to 0.6 eV, µΩ·cm": 32.7, "the same for the perfect crystal, which should give zero, µΩ·cm": 0.7, "states at the Fermi level, per eV and atom": 0.39, "the perfect crystal's states there": 0.31}}, "the methods' range, as % of their mean": 5, "the resistivity over the number of defects for each 100 of all the sites, µΩ·cm": {"r²SCAN": 2.7, "PBEsol": 2.6, "LDA": 2.6}, "each element's rough share of the states at the Fermi level within the atoms' spheres, in r²SCAN, %": {"Cu": 28, "Al": 38, "Ir": 34}, "the relaxed cells, in PBEsol": {"density, g/cm³": 6.05, "the perfect crystal's density, g/cm³": 4.49, "swelling over the perfect crystal with as many sites, % by volume (unsure by 0.5 points or more)": 3.2, "the largest principal strain of any cell against the perfect crystal, at equal volumes, % (unsure by up to 2 points)": 1.8, "rms move of the atoms from their sites, Å": 0.09, "shortest and typical distance from an atom of the first element to the nearest of the second, Å": {"Ir–Ir": [2.57, 3.75], "Ir–Cu": [2.39, 2.5], "Ir–Al": [2.48, 2.52], "Cu–Cu": [2.28, 2.38], "Cu–Al": [2.49, 2.53], "Al–Al": [2.69, 2.74]}}, "the first cell": {"vectors, Å": [[-12.017, -6.008, 4.967], [-5.999, 12.014, -4.945], [-3.003, -9.054, -12.464]], "atoms, Å": [["Al", -17.04, -1.99, -9.96], ["Al", -15.95, -6.99, -7.64], ["Al", -15.98, -5.04, -9.98], ["Al", -17.06, -3.95, -7.61], ["Al", -14.05, 0.99, -12.39], ["Al", -12.95, -3.99, -10.05], ["Al", -12.97, -2.02, -12.41], ["Al", -14.05, -0.95, -9.97], ["Al", -5.01, -8.07, -9.9], ["Al", -9.97, -0.97, -12.46], ["Al", -9.95, 1.0, -14.84], ["Al", -11.06, 2.03, -12.36], ["Al", -14.02, -5.08, -7.56], ["Al", -12.96, -10.06, -5.06], ["Al", -12.95, -8.07, -7.6], ["Al", -13.94, -7.01, -5.09], ["Al", -11.06, -2.03, -9.96], ["Al", -9.94, -7.0, -7.51], ["Al", -9.95, -5.07, -10.06], ["Al", -11.07, -4.01, -7.58], ["Al", -8.06, 0.95, -12.45], ["Al", -6.96, -4.04, -9.96], ["Al", -6.96, -2.11, -12.56], ["Al", -8.03, -0.95, -10.06], ["Al", -7.99, -5.04, -7.56], ["Al", -13.0, 2.02, -9.89], ["Al", -7.01, -8.07, -7.45], ["Al", -8.05, -7.03, -4.88], ["Al", -5.05, -2.08, -10.17], ["Al", -4.02, -6.98, -7.37], ["Al", -4.02, -5.05, -10.04], ["Al", -5.06, -4.02, -7.51], ["Al", -11.06, -8.03, -4.93], ["Al", -16.05, -0.97, -7.41], ["Al", -16.04, 0.96, -9.88], ["Al", -17.07, 1.97, -7.34], ["Al", -14.06, 0.91, -7.34], ["Al", -12.97, -4.04, -5.04], ["Al", -12.99, -2.03, -7.49], ["Al", -13.99, -1.02, -4.96], ["Al", -11.02, 3.96, -9.88], ["Al", -9.96, -0.96, -7.53], ["Al", -9.99, 0.93, -9.93], ["Al", -11.01, 2.03, -7.43], ["Al", -2.01, -5.08, -7.41], ["Al", -6.95, 1.99, -10.0], ["Al", -18.95, -1.99, -7.29], ["Al", -8.06, 5.04, -9.82], ["Al", -11.04, -2.04, -5.04], ["Al", -10.0, -7.04, -2.43], ["Al", -10.03, -5.07, -5.02], ["Al", -10.98, -4.0, -2.51], ["Al", -7.96, 0.89, -7.55], ["Al", -7.0, -4.01, -5.08], ["Al", -6.92, -2.02, -7.58], ["Al", -7.99, -1.01, -5.1], ["Al", -17.05, -2.07, -4.93], ["Al", -3.98, -1.0, -7.57], ["Al", -15.93, -5.08, -5.1], ["Al", -5.02, 1.96, -7.6], ["Al", -5.01, -2.07, -5.0], ["Al", -9.95, 4.98, -7.45], ["Al", -3.99, -5.01, -5.01], ["Al", -5.02, -3.99, -2.48], ["Al", -13.99, -5.0, -2.51], ["Al", -19.04, 2.06, -4.95], ["Al", -13.02, -8.05, -2.52], ["Al", -2.09, -1.05, -4.98], ["Al", -17.01, 3.94, -4.85], ["Al", -15.96, -1.04, -2.44], ["Al", -15.97, 0.93, -4.78], ["Al", -17.04, 2.05, -2.31], ["Al", -8.07, -5.03, -2.54], ["Al", -12.98, 1.99, -4.81], ["Al", -12.98, 3.93, -7.38], ["Al", -14.05, 5.0, -4.82], ["Al", -14.04, 0.92, -2.42], ["Al", -13.05, -3.97, 0.04], ["Al", -12.98, -2.07, -2.49], ["Al", -14.09, -0.98, 0.04], ["Al", -11.07, 3.94, -4.98], ["Al", -9.97, -1.07, -2.51], ["Al", -9.98, 0.94, -4.95], ["Al", -11.06, 1.98, -2.47], ["Al", -8.09, 6.97, -7.3], ["Al", -6.96, 1.98, -5.01], ["Al", -6.97, 3.9, -7.35], ["Al", -8.04, 4.99, -4.97], ["Al", -11.05, -2.09, 0.0], ["Al", -15.97, 5.06, -2.41], ["Al", -9.94, -5.07, -0.03], ["Al", -11.07, -3.99, 2.46], ["Al", -8.06, 0.96, -2.51], ["Al", -6.94, -4.0, -0.05], ["Al", -7.04, -2.11, -2.56], ["Al", -8.08, -0.98, -0.03], ["Al", -5.05, 3.93, -4.91], ["Al", -4.0, -1.03, -2.53], ["Al", -3.98, 0.94, -4.92], ["Al", -5.06, 2.0, -2.51], ["Al", -2.1, 0.96, -2.44], ["Al", -6.94, 8.05, -4.9], ["Al", -0.99, -2.06, -2.44], ["Al", -1.98, -0.91, 0.07], ["Al", -14.0, 6.94, -2.48], ["Al", -12.96, 2.02, 0.07], ["Al", -12.94, 3.96, -2.43], ["Al", -17.04, -3.99, -12.39], ["Al", -5.04, -2.04, 0.06], ["Al", -9.99, 5.04, -2.49], ["Al", -9.96, 6.93, -4.92], ["Al", -11.05, 8.01, -2.48], ["Al", -14.06, -5.09, -12.47], ["Al", -13.01, -9.99, -10.01], ["Al", -10.0, 0.96, -0.02], ["Al", -14.08, -7.0, -10.06], ["Al", -8.04, 6.97, -2.44], ["Al", -6.98, 2.04, -0.05], ["Al", -6.99, 3.97, -2.45], ["Al", -11.07, -3.99, -12.5], ["Al", -17.09, 4.04, 0.07], ["Al", -3.97, 5.06, -2.44], ["Al", -15.98, 0.98, 0.09], ["Al", -8.09, -1.01, -14.93], ["Al", -11.03, -8.12, -10.03], ["Al", -15.96, -0.99, -12.46], ["Al", -9.91, -11.05, -10.0], ["Al", -11.01, -10.0, -7.5], ["Al", -8.1, -5.07, -12.43], ["Al", -7.0, -9.95, -10.01], ["Al", -3.98, 0.94, 0.03], ["Al", -8.05, -7.04, -9.98], ["Al", -17.06, -8.1, -9.99], ["Al", -3.94, -7.04, -12.43], ["Al", -13.0, -2.06, 2.5], ["Al", -5.02, -4.02, -12.47], ["Al", -14.05, -11.07, -7.56], ["Al", -18.94, -3.94, -9.94], ["Al", -19.02, -2.08, -12.45], ["Al", -14.03, -12.95, -5.02], ["Cu", -18.04, -6.01, -8.81], ["Cu", -5.97, -0.03, -11.44], ["Cu", -15.01, -3.04, -11.19], ["Cu", -14.97, -3.0, -8.76], ["Cu", -12.03, 0.02, -13.75], ["Cu", -15.0, -9.01, -6.32], ["Cu", -15.01, -9.05, -3.94], ["Cu", -12.0, -6.04, -8.92], ["Cu", -8.97, -3.01, -11.15], ["Cu", -9.03, -3.02, -8.79], ["Cu", -5.98, -6.05, -8.72], ["Cu", -6.06, -6.05, -6.2], ["Cu", -15.03, -3.03, -6.35], ["Cu", -12.02, 0.0, -8.63], ["Cu", -12.0, -0.01, -6.26], ["Cu", -8.98, 2.98, -11.11], ["Cu", -8.99, 2.96, -8.67], ["Cu", -12.03, -6.04, -1.14], ["Cu", -9.01, -3.01, -6.43], ["Cu", -6.0, -6.04, -3.74], ["Cu", -12.01, 5.97, -6.29], ["Cu", -6.04, 5.98, -8.45], ["Cu", -5.98, 5.98, -6.12], ["Cu", -14.97, 2.98, -6.03], ["Cu", -15.03, -3.05, -1.25], ["Cu", -12.06, -0.04, -1.16], ["Cu", -9.02, 2.95, -6.19], ["Cu", -8.99, 3.0, -3.73], ["Cu", -12.02, -6.01, 1.15], ["Cu", -9.02, -3.01, 1.31], ["Cu", -5.99, -0.04, -1.29], ["Cu", -9.03, 9.02, -6.02], ["Cu", -8.96, 9.02, -3.65], ["Cu", -14.98, 3.0, -1.06], ["Cu", -18.03, -6.04, -11.17], ["Cu", -12.0, 6.03, -1.14], ["Cu", -12.01, -0.02, 1.23], ["Cu", -15.01, -9.06, -8.77], ["Cu", -9.05, 2.97, -1.28], ["Cu", -12.01, -6.03, -11.29], ["Cu", -6.03, 6.01, -3.76], ["Cu", -11.98, -12.05, -8.87], ["Cu", -3.04, 2.98, -1.12], ["Cu", -6.03, -6.04, -11.21], ["Cu", -8.98, 3.04, -13.48], ["Ir", -12.01, -0.01, -11.19], ["Ir", -11.98, -6.04, -6.39], ["Ir", -9.03, -9.0, -6.13], ["Ir", -15.02, 2.92, -8.48], ["Ir", -18.07, -0.03, -8.66], ["Ir", -18.0, 0.01, -5.96], ["Ir", -15.01, -3.04, -3.78], ["Ir", -12.0, -6.03, -3.65], ["Ir", -9.01, -3.04, -3.93], ["Ir", -5.96, -0.07, -8.96], ["Ir", -5.94, 0.0, -6.3], ["Ir", -3.04, -3.01, -6.38], ["Ir", -2.98, -3.06, -3.63], ["Ir", -15.03, 2.98, -3.56], ["Ir", -3.03, 3.01, -3.67], ["Ir", -11.97, -0.06, -3.7], ["Ir", -12.04, -6.0, 3.64], ["Ir", -8.99, -3.03, -1.18], ["Ir", -6.06, -0.06, -3.68], ["Ir", -11.99, 6.0, -3.73], ["Ir", -9.03, -3.05, -13.69], ["Ir", -12.01, -12.04, -6.4], ["Ir", -9.05, -9.04, -11.35], ["Ir", -9.0, -9.04, -8.74], ["Ir", -8.98, 3.0, -16.01]]}, "run_times": ["relaxations with the learned potential PET-MAD, and not DFT, 4 runs (210 atoms): 43 to 63 s each on 4 vCPUs (AMD EPYC).", "PBEsol relaxation, in VASP, 5 runs (210 atoms): 389 to 5,855 s each on 32 vCPUs (AMD EPYC, Intel Xeon).", "r²SCAN single point with optical matrix elements, in VASP, 6 runs (210 atoms): 1,344 to 3,062 s each on 32 vCPUs (AMD EPYC, Intel Xeon).", "PBEsol single point with optical matrix elements, in VASP, 6 runs (210 atoms): 1,063 to 2,557 s each on 32 vCPUs (AMD EPYC, Intel Xeon).", "LDA single point with optical matrix elements, in VASP, 6 runs (210 atoms): 1,316 to 1,854 s each on 32 vCPUs (AMD EPYC)."]}